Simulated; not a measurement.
{"formula": "Ca3AsCl3", "space_group": "Pm-3m", "property": "band gap under pressure", "method": {"name": "r²SCAN+rVV10, from cells of slightly less and more volume with the shape and atoms relaxed, at 0 K", "program": "dft", "known_error": "In our tests of r²SCAN on nine mostly stiff crystals without moments, the gap's dE/d ln V was on average 1.0 eV from the measured one and its dE/dP 7 meV per GPa, though a soft crystal's error per GPa can be many times that."}, "notes": ["The remaining notes are on the crystal's structure and ground state.", "The gap in r²SCAN+rVV10 is typically 20 to 30% too narrow, by our tests."], "structure": {"cell": {"a": 5.716}, "sites": [["Ca", "3c", 0, 0.5, 0.5], ["As", "1b", 0.5, 0.5, 0.5], ["Cl", "3d", 0.5, 0, 0]], "relaxed_in": "r²SCAN+rVV10", "starting_structure": "a calculated one from the Materials Project"}, "values": {"gap_slope_with_pressure_meV_per_GPa": -53.6, "gap_slope_with_log_volume_eV": 2.31, "least_direct_gap_slope_with_log_volume_eV": 2.31, "hydrostatic_bulk_modulus_GPa": 43.1}, "ground_state": {"method": "r²SCAN+rVV10", "program": "dft", "energy_above_hull_meV_per_atom": 0, "band_gap_eV": 2.12, "magnetic_order": "none"}, "notes_on_the_results": {"notes": ["With 2% less and more volume (steps of 0.02 in ln V), and the shape and atoms relaxed, the pressure changes by +0.90 and −0.82 GPa, which is a bulk modulus of 43.1 GPa.", "The r²SCAN+rVV10 gap changes by −48 meV when squeezed and by +45 meV when stretched, so dE/d ln V is 2.31 eV and dE/dP is −53.6 meV per GPa.", "The gap stays direct, so the least direct gap has nearly the same slope."]}, "run_times": {"this_property": ["r²SCAN+rVV10 relaxation in a fixed cell, 3 runs (7 atoms, 256 k-points, 1 step): 7 to 10 s each on 4 vCPUs (AMD EPYC), summing to 25 s.", "r²SCAN+rVV10 single point with band energies, 3 runs (7 atoms, 54 k-points, bands at 26 k-points): 7 to 14 s each on 4 vCPUs (AMD EPYC), summing to 28 s.", "Together these used 3.5 vCPU-minutes."]}}